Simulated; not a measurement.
{"formula": "Ag3(AsF6)F2", "space_group": "C222", "property": "band gap", "method": {"name": "HSE06, without phonons or spin–orbit coupling, but for the values that name the coupling", "program": "dft", "known_error": "In our tests on 80 compounds of Cu or Ag, HSE06 missed the measured gap by 0.35 eV on average, and was usually too narrow."}, "caution": "The crystal's structure or ground state is in some doubt; see the notes after the results.", "values": {"band_gap_eV": 3.11, "gap_type": "direct", "valence_top_at": "Γ", "conduction_bottom_at": "Γ", "least_direct_gap_eV": 3.11, "band_gap_with_spin_orbit_eV": 3.06}, "structure": {"cell": {"a": 5.599, "b": 7.609, "c": 8.836}, "sites": [["Ag", "2a", 0, 0, 0], ["Ag", "4k", 0.25, 0.25, 0.7956], ["As", "2d", 0, 0, 0.5], ["F", "4g", 0, 0.2781, 0], ["F", "4h", 0, 0.2266, 0.5], ["F", "8l", 0.2197, -0.0043, 0.6409]], "relaxed_in": "r²SCAN+rVV10", "starting_structure": "a calculated one from the Alexandria database"}, "ground_state": {"method": "r²SCAN+rVV10", "program": "dft", "energy_above_hull_meV_per_atom": 116, "band_gap_eV": 1.69, "magnetic_order": "none"}, "notes_on_the_results": {"notes": ["The gap with spin–orbit coupling is HSE06's, less the 0.05 eV that the coupling takes from the gap in r²SCAN on this structure.", "The remaining notes are on the crystal's structure and ground state.", "The crystal's relaxation moved far from the starting structure.", "The crystal's strongest bonds, judged by their lengths, formed layers before its relaxation, and now form a three-dimensional network."]}, "run_times": {"this_property": ["HSE06 single point with band energies (12 atoms, 63 k-points, bands at 7 k-points): 40 s on 16 vCPUs (AMD EPYC).", "r²SCAN single point, 2 runs (12 atoms): 7 s (48 k-points) and 27 s (240 k-points) on 4 vCPUs (AMD EPYC).", "r²SCAN single point with band energies, 2 runs (12 atoms, 48 k-points): 14 s (bands at 16 k-points) and 20 s (bands at 70 k-points) on 4 vCPUs (AMD EPYC).", "r²SCAN+SOC single point with band energies (12 atoms, 48 k-points, with a search for the band edges over many further k-points): 36 s on 16 vCPUs (AMD EPYC).", "Together these used 25 vCPU-minutes.", "Of these, the runs added for a study of the band edges with spin–orbit coupling (methods run: r²SCAN, r²SCAN+SOC) used 14 vCPU-minutes.", "A calculation may also rest on runs that weren't added for it."]}}